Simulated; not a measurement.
{"formula": "Ga4SbAs3", "space_group": "P-43m", "property": "large polarons", "method": {"name": "r²SCAN+rVV10, by Fröhlich's model and Feynman's solution of it, from the band masses, the Born charges and the vibrations at Γ, with the response to a field in r²SCAN", "program": "dft", "known_error": "In our tests on six simple semiconductors and halides, the electrons' coupling lay within 20% of the value that follows from measurements in five (listed by Devreese, arXiv:cond-mat/0004497) and was half of it in CuCl (whose measured phonon we took from memory), and holes, edges of d or f bands and compounds of Pb, Bi or Po weren't tested."}, "notes": ["Spin–orbit coupling is left out. Where the edge is made of the p, d or f levels of Sb or As, it can change a mass severalfold, and the other values change with the mass.", "Masses are in electron masses, at the polar phonons' energy from each band edge, and α is the Fröhlich coupling. The model leaves out short-range forces, which can trap a carrier whatever its α.", "The remaining notes are on the crystal's structure and ground state.", "The ground state's two gaps alone don't show whether spin–orbit coupling has inverted the bands.", "With spin–orbit coupling a gap in r²SCAN+rVV10 is usually too narrow, unless the bands are inverted, so it needn't be nearer the real one than the gap without."], "caution": "Some of these results are doubtful; see the notes after them.", "values": {"electron_frohlich_coupling": 0.039, "electron_polaron_binding_meV": 1.3, "electron_polaron_mass_m_e": 0.042, "hole_frohlich_coupling": 0.108, "hole_polaron_binding_meV": 3.6, "hole_polaron_mass_m_e": 0.36, "mean_longitudinal_polar_phonon_meV": 34}, "structure": {"cell": {"a": 5.764}, "sites": [["Ga", "4e", 0.2584, 0.2584, 0.2584], ["Sb", "1a", 0, 0, 0], ["As", "3c", 0, 0.5, 0.5]], "relaxed_in": "r²SCAN+rVV10", "starting_structure": "an ordered model of a disordered alloy, made by putting other elements into a structure from the Materials Project or the Crystallography Open Database and relaxing it with the learned potential PET-OMat"}, "ground_state": {"method": "r²SCAN+rVV10", "program": "dft", "energy_above_hull_meV_per_atom": 29, "magnetic_order": "none"}, "notes_on_the_results": {"notes": ["ε∞ is 12.97 and ε₀ is 14.8, and 1/ε∞ − 1/ε₀, as a mean over directions, is 0.00944. The longitudinal polar modes that screen most lie at about 34 meV.", "Electrons, at Γ: the conductivity mass is 0.042, and α uses ⟨√m⟩² = 0.042. Summed over the polar modes, α is 0.04, and with a mean phonon of 34 meV the length √(ħ/2mω) is 52.0 Å. The polaron is bound by 1.3 meV, and its mass is 0.042.", "Holes, at Γ: the conductivity mass is 0.35, and α uses ⟨√m⟩² = 0.32, over 3 bands. Summed over the polar modes, α is 0.11, and with a mean phonon of 34 meV the length √(ħ/2mω) is 18.7 Å. The polaron is bound by 3.6 meV, and its mass is 0.36. By direction and band, the masses run from about 0.032 to 1.6 or more, so one mass stands for them only roughly.", "With so narrow a calculated gap, ε∞ and a light band's mass can be far off, and the polarons' values with them.", "Spin–orbit coupling may invert the bands, and these values, which leave it out, could then be far off.", "The remaining notes are on the crystal's structure and ground state.", "In r²SCAN+rVV10, a gap as narrow as this crystal's is often half the real one, or less."]}, "run_times": {"this_property": ["r²SCAN+rVV10 finite-difference Γ-point phonons with their ground state (8 atoms, 256 k-points): 35 s on 16 vCPUs (AMD EPYC).", "r²SCAN DFPT permittivity and Born charges with their ground state (8 atoms, 256 k-points, 256-point k-mesh for the density and further k-points of its own for the field's response): 22 s on 16 vCPUs (AMD EPYC).", "r²SCAN+rVV10 single point with band energies, 2 runs (8 atoms, 128 k-points): 6 s (bands at 2 k-points) and 11 s (bands at 49 k-points) on 4 vCPUs (AMD EPYC).", "Together these used 16 vCPU-minutes."]}}